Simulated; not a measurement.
{"property": "migration barrier of a dopant or an impurity", "host": "MoS2", "host_structure": "bulk 2H", "guest": "Ta", "defect": "interstitial Ta", "charge": 0, "unpaired_electrons": 5, "choice_of_charge": "A rough first look in r²SCAN tried the charges +4, +3, +2, +1 and 0. This one was taken as the lowest of those over part of the gap. It needn't be the stable one at a given Fermi level.", "definition": "The highest point of the lowest path that was found on which the guest can travel without end in at least one direction, counted from the defect's lowest form (a form is a relaxed local minimum), at a fixed charge and spin. As for diffusion in equilibrium, the path needn't pass through that form, though a guest that starts there has to get out of it first. The guest may take a host atom's site while that atom stays beside it (within 3.3 Å for the lowest form, unless the path has a lower one, and about 4.7 Å on the way, or 0.3 Å more in the larger cell). It leaves out the energy to form the defect, and any trapping at others.", "method": "Plane-wave PAW DFT in our DFT code, on the host's measured lattice (Physical Review B 65, 092105, 2002), with the supercell fixed and all atoms free, but for one far atom in each layer, whose two coordinates along the layer were fixed to keep the layers in register. Forms were relaxed from many starts and joined by climbing-image elastic bands, in r²SCAN at 420 eV, in 72 sites with one mean-value k-point. The search then went on from its low forms and hops in 192 sites with one mean-value k-point. In all it took 390 relaxations and 333 bands in r²SCAN. r²SCAN's barrier is from single points on the deciding structures, at 520 eV with 2×2×2 k-points. HSE06's adds to each of those the change from r²SCAN to HSE06 in the 72-site cell, where both relaxed the forms and the bands. HSE06 had no search of its own. The number of unpaired electrons was held, and a path on which it changes could be lower. There is no zero-point, thermal, spin–orbit or added dispersion term.", "known_errors": "Against measured barriers of interstitials, r²SCAN missed 13 in covalent semiconductors, mostly silicon, by 0.11 eV on average (at worst 0.75 too low); 5 of H, Li and He in TiO₂, SnO₂ and In₂O₃ by 0.42 eV on average (at worst 1.15 too low); and 10 loosely measured ones, most in nitrides, by 0.43 eV on average (at worst 1.15 too low). HSE06 did about as well. None was of a halogen or in HfO₂, ZrO₂ or Al₂O₃, and a measured barrier can include trapping or be along a harder direction. The search can miss a lower form or path. A second one, with other random starts and twice the effort, moved 3 of 97 barriers by over 0.1 eV. VASP, on the same structures, came within 0.02 eV of 18 r²SCAN barriers of closed-shell defects in hosts with a gap, on average, and 0.11 at worst.", "doubts": ["Some of these results are doubtful; see the notes after them."], "migration_barrier_eV": {"r2SCAN": 2.37, "HSE06": null}, "r2SCAN_barrier_is_for_travel": "within the (0 0 1) plane", "why_null": {"HSE06": "In HSE06, at the saddle, an unpaired electron sits on a host atom away from the defect, so the defect doesn't hold this charge there."}, "directions": {"about": "These are r²SCAN's as relaxed, and those by extent count from form A. Directions and planes are in the conventional cell, and stand for their equivalents, which together may span more dimensions than one path does. All but the lowest had a lighter search, and so are upper bounds.", "r2SCAN_barriers_by_extent_of_travel_eV": {"within the (0 0 1) plane": 2.37, "in all three dimensions": 3.39}, "if_it_never_rests_on_a_host_site": {"r2SCAN_barrier_eV": 0.73, "from_a_form_whose_r2SCAN_energy_is_eV": 1.64, "which_is": "Ta between the sites. Nearest to the guest are 3 S at 2.32 to 2.33 Å and 3 S at 2.56 to 2.61 Å."}}, "path": {"about": "Structures and energies here are r²SCAN's as relaxed, before the final single points, and energies count from form A. A letter stands for all of a form's copies by symmetry, and a hop may be taken either way. Up to five of the lowest forms are listed, with those on the path. Other atoms than those named may lie well off their sites.", "forms": {"A": {"r2SCAN_energy_eV": 0.0, "is": "Ta on a site of Mo, with a displaced Mo atom 2.9 Å from it. Nearest to the guest are 6 S at 2.42 to 2.52 Å and 1 Mo at 2.92 Å."}, "B": {"r2SCAN_energy_eV": 1.64, "is": "Ta between the sites. Nearest to the guest are 3 S at 2.32 to 2.33 Å and 3 S at 2.56 to 2.61 Å."}, "C": {"r2SCAN_energy_eV": 1.78, "is": "Ta between the sites. Nearest to the guest are 4 S at 2.29 to 2.31 Å."}, "D": {"r2SCAN_energy_eV": 3.36, "is": "Ta between the sites. Nearest to the guest are 3 S at 2.29 Å, 1 Mo at 2.64 Å and 1 S at 2.69 Å."}, "E": {"r2SCAN_energy_eV": 4.5, "is": "Ta between the sites. Nearest to the guest are 5 S at 2.22 to 2.64 Å, 1 Mo at 2.52 Å and 1 Mo at 2.72 Å."}}, "hops": [{"hop": 1, "between": ["B", "C"], "largest_moves": "Ta by 1.8 Å", "r2SCAN_energies_along_it_eV": [1.64, 1.78, 2.37, 1.89, 1.78], "is_the_highest": true, "its_moments_or_occupations_change_on_the_way": true}], "a_sequence_of_hops_that_repeats": [1, 1], "at_the_highest_saddle": "Nearest to the guest are 3 S at 2.27 to 2.31 Å and 1 S at 2.78 Å.", "r2SCAN_top_of_the_lowest_path_found_that_passes_through_A_as_relaxed_eV": 3.39}, "other_spins_with_energies_over_this_lowest_form": [{"unpaired_electrons": 1, "lowest_form_eV": {"r2SCAN": 0.11}, "top_of_its_path_eV": {"r2SCAN": 1.76}}, {"unpaired_electrons": 3, "lowest_form_eV": {"r2SCAN": 0.14}, "top_of_its_path_eV": {"r2SCAN": 1.78}}], "r2SCAN_as_relaxed_by_sites_in_the_supercell_eV": {"72": 2.29, "192": 2.37, "72, for the larger cell's form and saddle": 2.31}, "structures": {"about": "The cells are the host's measured ones. The atoms are those within 4.5 Å of the guest, in Å from it, as r²SCAN relaxed them. The saddle needn't lie beside the lowest form.", "space_group": "P6_3/mmc (194)", "conventional_cell_ang": [[3.169, 0.0, 0.0], [-1.585, 2.744, 0.0], [0.0, 0.0, 12.324]], "supercell_ang": [[12.676, 0.0, 0.0], [-6.338, 10.978, 0.0], [0.0, 0.0, 24.648]], "lowest_form": ["Ta 0.00 0.00 0.00", "S 1.62 0.94 -1.52", "S -1.63 0.94 -1.52", "S 0.00 -1.88 -1.52", "S 1.69 0.97 1.60", "S 0.00 -1.95 1.60", "S -1.69 0.97 1.60", "Mo 0.00 0.00 2.92", "Mo -1.62 -2.77 0.04", "Mo -3.21 -0.02 0.04", "Mo 1.62 -2.77 0.04", "Mo -1.59 2.79 0.04", "Mo 3.21 -0.01 0.04", "Mo 1.59 2.79 0.04", "S 0.00 3.69 -1.50", "S 3.19 -1.84 -1.50", "S -3.19 -1.84 -1.50", "S 3.17 -1.83 1.62", "S -3.17 -1.83 1.62", "S 0.00 3.66 1.62", "S 0.00 0.00 -4.47"], "highest_saddle": ["Ta 0.00 0.00 0.00", "S -1.85 -0.18 -1.31", "S 1.86 -0.18 -1.30", "S 0.01 0.96 2.10", "S 0.00 2.50 -1.22", "S -1.52 -1.76 1.85", "Mo 0.00 0.73 -2.88", "S 1.53 -1.76 1.85", "S 0.00 -2.79 -1.29", "S -3.16 0.90 1.91", "S 3.17 0.90 1.91", "Mo -1.63 -1.96 -2.90", "Mo 1.63 -1.96 -2.90", "Mo -1.62 -0.01 3.52", "Mo 1.63 -0.01 3.52", "S -3.20 2.64 -1.29", "S 3.21 2.65 -1.29", "Mo 0.00 -2.73 3.43", "S -1.58 3.65 1.90", "S 1.59 3.65 1.90", "Mo -3.23 0.86 -2.91", "Mo 3.24 0.86 -2.91", "S -3.20 -2.85 -1.31", "S 3.20 -2.85 -1.31"]}, "notes_on_the_results": {"doubts": ["In r²SCAN a form with the displaced host atom further from the guest, or the host further rearranged, lies up to 0.6 eV below the lowest compact form. It isn't the zero here, so the barrier may be too low by that much, or the defect may break up before it travels.", "If the spin changes on the way, to 1 unpaired electrons, the barrier in r²SCAN could be as low as 1.76 eV. The crossing between the spins wasn't calculated.", "If the spin changes on the way, to 3 unpaired electrons, the barrier in r²SCAN could be as low as 1.78 eV. The crossing between the spins wasn't calculated."]}, "warnings_in_any_run_including_those_set_aside": {"cutoff_below_recommended": "The cutoff of 420 eV is below the recommended 500 eV.", "changed_spin": "The magnetic moment of an atom or the cell changed by 0.2 Bohr magnetons between two SCF runs.", "lost_moment": "An atom or the cell lost its initial magnetic moment.", "changed_orbitals": "An atom's p, d or f electrons moved to other orbitals or atoms between two SCF runs.", "neb_electronic_states": "The barrier may be based on energies from two different electronic states.", "barrier_in_doubt": "The path is highest at an end point, so it has no barrier, to the accuracy of force_tolerance.", "neb_end_point": "The last end point has a residual force of 0.0927 eV/Å, so the barrier from this end point is underestimated.", "changed_order": "The magnetic order differs from the initial order or from that of an earlier SCF run.", "gap_may_close": "The band gap may be spurious or overestimated because this calculation uses exact exchange with too few k-points.", "band_order_not_read": "Two electronic states cross at the path's highest point."}, "run_times": ["a first look at one charge, with several r²SCAN relaxations side by side, in our DFT code (73 atoms): 916 s on 16 vCPUs (AMD EPYC).", "a stretch of the search, which is many r²SCAN relaxations and elastic bands, in our DFT code, 21 runs (73 atoms): 325 to 7,381 s each on 16 vCPUs (AMD EPYC).", "r²SCAN single point, in our DFT code, 9 runs (73 atoms): 16 to 32 s each on 16 vCPUs (AMD EPYC, Intel Xeon).", "a stretch of the search, which is many r²SCAN relaxations and elastic bands, in our DFT code, 10 runs (193 atoms): 2,710 to 8,665 s each on 32 vCPUs (AMD EPYC).", "r²SCAN single point, at the higher cutoff and on the finer mesh, in our DFT code, 11 runs (193 atoms): 452 to 768 s each on 16 vCPUs (AMD EPYC).", "relaxations in r²SCAN and then in HSE06, in our DFT code, 3 runs (73 atoms): 316 to 466 s each on 16 vCPUs (AMD EPYC).", "elastic bands in r²SCAN and then in HSE06, with their ends' relaxations, in our DFT code, 8 runs (73 atoms): 1,372 to 3,347 s each on 16 vCPUs (AMD EPYC).", "HSE06 single point, in our DFT code, 3 runs (73 atoms): 166 to 196 s each on 16 vCPUs (AMD EPYC)."]}